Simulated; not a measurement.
{"formula": "Mg2Cr3TiS8", "space_group": "R-3m", "property": "magnetic ground state among collinear orders", "method": {"name": "r²SCAN", "program": "dft", "known_error": "On insulators without a U in our tests, it told rightly whether a magnet has a net moment or is an antiferromagnet in 124 of 135, missed measured ordered moments by 0.4 μB on average, and gave an order to 9 of 22 that really have none. Its competing phases and elements may have used one too. Put on one zero, their energies agreed within 0.13 meV per atom in nine of ten, but about one magnetic run in fifty ended in another state."}, "notes": ["The moments are spins alone, and a site's is that within a sphere whose radius is about 0.4 of its atom's shortest bond.", "A label such as S1 counts that element's sites, in the structure's order."], "caution": "Some of these results are doubtful; see the notes after them.", "structure": {"cell": {"a": 7.256, "c": 17.653}, "sites": [["Mg", "6c", 0, 0, 0.3759], ["Cr", "9d", 0.5, 0, 0.5], ["Ti", "3a", 0, 0, 0], ["S", "6c", 0, 0, 0.2376], ["S", "18h", 0.1523, 0.8477, 0.0893]], "relaxed_in": "r²SCAN", "starting_structure": "a calculated one from the Materials Project"}, "values": {"magnetic_order": "ferromagnetic", "kind_of_order_is_decided_in_this_method": true, "net_moment_μB_per_formula_unit": 10.0, "magnetisation_T": 0.43, "site_moments_μB": {"Cr": 2.83, "Ti": 0.76, "S1": -0.07, "S2": -0.05}, "list_of_orders": [{"order": "parallel spins", "energy_meV_per_magnetic_atom": 0}, {"order": "spins opposed in 1/4 of the Cr–Ti pairs at 3.61 Å", "energy_meV_per_magnetic_atom": 5.0}, {"order": "spins opposed in half of the Cr–Ti pairs at 3.61 Å", "energy_meV_per_magnetic_atom": 10.2}, {"order": "spins opposed in 1/6 of the Cr–Ti pairs at 3.61 Å", "energy_meV_per_magnetic_atom": 11.4}, {"order": "Cr opposed to Ti (spins opposed in all of the Cr–Ti pairs at 3.61 Å)", "energy_meV_per_magnetic_atom": 21}]}, "ground_state": {"method": "r²SCAN", "program": "dft", "energy_above_hull_meV_per_atom": 27}, "notes_on_the_results": {"notes": ["By their coarse meshes of k-points, the list's energies can be several meV off.", "This is the lowest state found from 14 collinear starts. The list's distances and energies, per Cr or Ti atom, are from rougher runs with fewer k-points, on the structure relaxed from parallel spins. With the two compared states relaxed and with the full k-points, the best other state of short period lies 8.7 meV per Cr or Ti atom higher. An order that turns over less often, as with two layers up and two down, lies closer to parallel spins, at +4.4 meV per Cr or Ti atom with the full k-points, but isn't counted as the best other state. The list leaves out further states, from +15.5 up. In the list, the state at +21 is a metal.", "Without a U, the gap in r²SCAN of a compound with moments on an open d shell can be several times too narrow."]}}